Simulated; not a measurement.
{"formula": "BiZnF5", "space_group": "P2_1/c", "property": "orbital make-up of the electronic states", "method": {"name": "r²SCAN, with Löwdin's projections of the states", "program": "our DFT code", "known_error": "In our tests on 61 crystals, our DFT code and VASP agreed within 0.05 eV on a centre and 1 point on a share nine times in ten, but another choice of orbitals often changes a share by 10 to 60% of itself, and typically moves a centre by 0.1 eV, or by 0.3 for an early metal's d and 0.7 for a metal's p."}, "notes": ["Our DFT code projects the states on free atoms' orbitals, made orthogonal by Löwdin's method, and our own script averages over energy, so counts and shares are approximate.", "A shell's centre is the mean energy of the middle 80% of its filled states, over all its element's atoms, and its marks are the means around their 10% and 90% points. Its count includes its share of the bonds, so a formally empty shell has one too.", "What a shell has below the lowest energy that is counted, as in the 2s bands of N, O and F, is left out, so its count can be short.", "In our tests against measurement (in arXiv:1505.05245 and arXiv:2007.11150), r²SCAN put the d states of Zn and Cd 1.6 to 3.2 eV too high.", "Energies are from the valence-band top, and states are counted down to −12 eV, or −17 for Bi 6s and Zn 3d. A shell may have gaps between its marks, so its centre is a mean and needn't be a level. Weight in a distant band can pull a mark far out, and the centre too.", "The shares of the highest filled and the lowest empty state are means over any states that are degenerate with them. Those within 0.3 eV can differ, since a flatter band nearby can outweigh that state.", "The rest of the states lies in shells that aren't named, such as most elements' outer s, or in no orbital, as between the atoms. Most metals' empty p shells aren't projected on, so their neighbours' counts and shares take in part of that weight.", "These states are calculated without spin–orbit coupling, which would split Bi 6p.", "The remaining notes are on the crystal's structure and ground state.", "Without spin–orbit coupling, the gap in r²SCAN of a compound of Pb, Bi or Po can be far wider than the real one, as it is in PbTe and Bi₂Te₃.", "With spin–orbit coupling a gap in r²SCAN is usually too narrow, so it needn't be nearer the real one than the gap without."], "values": {"filled_shells": {"Bi 6s": {"electrons_per_atom": 1.8, "centre_eV": -7.13, "lower_mark_eV": -9.0, "upper_mark_eV": -0.5}, "Bi 6p": {"electrons_per_atom": 1.0, "centre_eV": -3.63, "lower_mark_eV": -5.1, "upper_mark_eV": -1.2}, "Zn 3d": {"electrons_per_atom": 10.0, "centre_eV": -3.0, "lower_mark_eV": -4.6, "upper_mark_eV": -0.9}, "F 2p": {"electrons_per_atom": 5.7, "centre_eV": -2.6, "lower_mark_eV": -4.8, "upper_mark_eV": -1.0}}, "shares_within_0.3_eV_of_the_valence_band_top_percent": {"F 2p": 62, "Zn 3d": 22, "Bi 6s": 12, "Bi 6p": 3, "the rest": 1}, "shares_within_0.3_eV_of_the_conduction_band_bottom_percent": {"Bi 6p": 63, "F 2p": 11, "Bi 6s": 1, "the rest": 25}, "shares_of_the_highest_filled_state_percent": {"F 2p": 59, "Zn 3d": 23, "Bi 6s": 13, "Bi 6p": 4, "the rest": 1}, "shares_of_the_lowest_empty_state_percent": {"Bi 6p": 62, "F 2p": 10, "Bi 6s": 1, "the rest": 26}}, "structure": {"cell": {"a": 4.919, "b": 9.944, "c": 8.16, "beta": 94.99}, "sites": [["Bi", "4e", 0.0475, 0.2428, 0.4013], ["Zn", "4e", 0.4491, 0.5096, 0.3001], ["F", "4e", 0.1291, 0.6321, 0.33], ["F", "4e", 0.2317, 0.1543, 0.6974], ["F", "4e", 0.228, 0.6039, 0.7029], ["F", "4e", 0.3401, 0.1038, 1.0011], ["F", "4e", 0.4475, 0.1287, 0.3755]], "relaxed_in": "r²SCAN", "starting_structure": "a calculated one from the Alexandria database"}, "ground_state": {"method": "r²SCAN", "program": "our DFT code", "energy_above_hull_meV_per_atom": 63, "magnetic_order": "none"}, "run_times": {"this_property": ["Our DFT code, r²SCAN single point with density of states (28 atoms, 45 k-points, 504-point k-mesh for the density of states): 2.1 min on 16 vCPUs (Intel Xeon)."]}}